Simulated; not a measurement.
{"formula": "Na3Ba2NpO6", "space_group": "C2/m", "property": "electric field gradients and quadrupole couplings", "method": {"name": "r²SCAN+U (U = 1 eV on Np)", "program": "dft", "known_error": "In our tests on 74 crystals, none a known magnet or with a U, 83 quadrupole couplings lay typically 10% from the measured ones, but small ones can be far off, and in four salts with nearly degenerate d orbitals Fe's Mössbauer splittings were mostly 1.6 to 3 times too large."}, "notes": ["The gradients are for atoms at rest. Vzz is the tensor's principal value of largest size. A coupling is the size of eQVzz/h, for the isotope's tabulated quadrupole moment Q (Stone, IAEA, INDC(NDS)-0833, 2021). A site's number counts its element's sites in the structure's order.", "Spin–orbit coupling is left out, which can move the gradients at and beside Np. In our tests it moved some heavy elements' by next to nothing, and Bi's in Bi₂Se₃ by over half.", "The gradients are those of the magnetic state, whose order, uneven filling of the orbitals or slight distortion can give a site a gradient or an asymmetry that the structure's symmetry forbids. Where it makes a site's atoms differ, the largest is given. An NQR line leaves out the hyperfine field of that order, which would split it.", "The remaining notes are on the crystal's structure and ground state.", "The ground state's moments on neptunium are the spins alone, without the orbital moments that spin–orbit coupling brings. The real moments on neptunium, and their order, may be quite different, or they may vanish.", "With spin–orbit coupling a gap in r²SCAN+U is usually too narrow, so it needn't be nearer the real one than the gap without.", "r²SCAN+U can choose the wrong magnetic order, or give one to a crystal that really has none."], "caution": "Some of these results are doubtful; see the notes after them.", "structure": {"cell": {"a": 6.389, "b": 11.537, "c": 5.903, "beta": 109.73}, "sites": [["Na", "2a", 0, 0, 0], ["Na", "4g", 0, 0.3703, 0], ["Ba", "4h", 0, 0.1696, 0.5], ["Np", "2d", 0, 0.5, 0.5], ["O", "4i", 0.2748, 0, 0.7112], ["O", "8j", 0.2049, 0.3672, 0.724]], "relaxed_in": "r²SCAN+U (U = 1 eV on Np)", "starting_structure": "a calculated one from the Alexandria database"}, "values": {"sites": {"Na1": {"Vzz_1e21_V_per_m2": -1.39, "asymmetry": 0.96, "Vzz_axis": "at 38° to its shortest bond (to O)", "isotope": "23Na", "quadrupole_coupling_size_MHz": 3.5, "highest_NQR_line_MHz": 2.0}, "Na2": {"Vzz_1e21_V_per_m2": -1.5, "asymmetry": 0.57, "Vzz_axis": "towards a neighbouring O", "isotope": "23Na", "quadrupole_coupling_size_MHz": 3.76, "highest_NQR_line_MHz": 1.98}, "Ba": {"Vzz_1e21_V_per_m2": 14.6, "asymmetry": 0.6, "isotope": "137Ba", "quadrupole_coupling_size_MHz": 83.0, "highest_NQR_line_MHz": 43.9}, "Np": {"Vzz_1e21_V_per_m2": null}, "O1": {"Vzz_1e21_V_per_m2": 1.45, "asymmetry": 0.06, "isotope": "17O", "quadrupole_coupling_size_MHz": 0.896, "highest_NQR_line_MHz": 0.269}, "O2": {"Vzz_1e21_V_per_m2": 1.6, "asymmetry": 0.78, "isotope": "17O", "quadrupole_coupling_size_MHz": 0.989, "highest_NQR_line_MHz": 0.271}}}, "ground_state": {"method": "r²SCAN+U", "program": "dft", "energy_above_hull_meV_per_atom": 46, "magnetic_order": "ferromagnetic", "kind_of_order_is_decided_in_this_method": false}, "notes_on_the_results": {"notes": ["In 10²¹ V/m², Vzz comes out as +11.2 (asymmetry 0.74) at Np. That isn't given as a value, since the f shell may be partly filled, and this calculation can't be relied on for which of its orbitals are filled.", "Where the asymmetry is near 1, Vzz's sign and axis say little.", "The remaining notes are on the crystal's structure and ground state.", "The magnetic order is undecided, since the lowest states are too close to rank with confidence.", "The gap depends on the order: in r²SCAN+U and on the same k-points, another state, with opposed spins and no net moment, has a gap that is 0.19 eV wider.", "The electrons with a U may settle in several states, and this is the lowest that a search found in this cell."]}, "run_times": {"this_property": ["r²SCAN+U single point with electric field gradients (12 atoms, 192 k-points, spin-polarised): 13 s on 16 vCPUs (AMD EPYC)."]}}